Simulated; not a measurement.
{"formula": "Cu2ZnSiSe4", "space_group": "Pmn2_1", "property": "core-level shift in X-ray photoemission", "of": {"line": "Zn 2p", "reference": "zinc, in space group 194"}, "method": {"name": "r²SCAN without spin–orbit coupling, with a core electron taken out of one atom in a supercell of 32 atoms, and the valence electrons relaxed (ΔSCF). Our own script subtracts the reference crystal's result", "program": "VASP 6.6.1, with our DFT code and pydefect 0.10.1 for a charged supercell's images", "known_error": "In our tests on 31 lines of mostly covalent crystals with a gap and no oxygen or halogen, it missed the measured shifts by 0.3 eV on average, usually too high, and by about 0.9 in diamond, AlN and ZnS, while in ionic oxides most shifts were about 1 eV too high."}, "notes": ["The hole leaves the supercell charged. The screening part includes a correction of +0.30 eV for its periodic images, with the electrons' permittivity of 7.7 to 8.3 that our DFT code gives in r²SCAN.", "Counted from the valence band's top, as the known error's measurements of such crystals are too, a shift tells as much of that top as of the atom's charge. Counted from the Fermi level, as most spectra are, the line would lie higher by up to that top's real distance from the conduction band. The top is r²SCAN's, whose error differs between kinds of state, so a small shift between two crystals with unlike tops may be the functional's.", "A positive shift is a higher binding energy than the reference's. The initial-state part is from the level's depth in the ground state, and the screening part is positive where the hole is screened less well than in the reference. Satellites, vibrations and surfaces are left out.", "The level's depth is from the crystal's own cell, and the screening part from two runs of the supercell with the same settings, with the hole and without. There the hole's atom is a species of its own, and the others may have softer PAW files.", "The reference was calculated at its measured structure.", "The remaining notes are on the crystal's structure and ground state.", "r²SCAN puts Cu's and Ag's filled d levels too high, so such a compound's gap is typically 0.6 to 1.1 eV too narrow, and can close."], "values": {"binding_energy_from_the_valence_band_top_eV": 1022.24, "binding_energy_shift_eV": 0.44, "initial_state_part_eV": -0.55, "screening_part_eV": 1.0, "counted_from": "the valence band's top", "reference_counted_from": "the Fermi level"}, "structure": {"cell": {"a": 7.738, "b": 6.772, "c": 6.452}, "sites": [["Cu", "4b", 0.2478, 0.1732, 0], ["Zn", "2a", 0, 0.3484, 0.4899], ["Si", "2a", 0, 0.6688, 0.99], ["Se", "2a", 0, 0.3494, 0.8726], ["Se", "2a", 0, 0.6813, 0.3472], ["Se", "4b", 0.2399, 0.8369, 0.8704]], "relaxed_in": "r²SCAN", "starting_structure": "a calculated one from the Materials Project"}, "ground_state": {"method": "r²SCAN", "program": "our DFT code", "energy_above_hull_meV_per_atom": 4, "magnetic_order": "none"}, "run_times": {"this_property": ["Our DFT code, r²SCAN DFPT permittivity and Born charges with their ground state (16 atoms, 96 k-points, 1,440-point k-mesh for the field's response in a reduced basis): 8.5 min on 16 vCPUs (AMD EPYC).", "pydefect, image-charge correction: 2 s on 4 vCPUs (Intel Xeon).", "Its runs, timed or not, include those on its reference."]}}